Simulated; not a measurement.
{"film": "amorphous In–Ga–Zn oxide (In:Ga:Zn = 3:1:2)", "defect": "an oxygen vacancy", "method": "Plane-wave PAW DFT in VASP 6.6.1, with the potentials In_d, Ga_d_GW, Zn, O and H, at 450 eV, in a periodic amorphous cell of about 72 metal atoms, made self-consistent at the one k-point (¼, ¼, ¼). Each run begins with a rough one in PBEsol, which in a charged cell gives a BRMIX warning, as it starts from neutral atoms. Every run is a single point at a structure that r²SCAN relaxed in our DFT code, in a cell that a learned potential had quenched. A defect's structure is a minimum from a search about one site. It needn't be the lowest there, nor its charge the stable one. The cell has one defect for about 100 O, and a uniform background cancels any charge. Its O are matched to the perfect film's by the least movement, which also names any vacant site, and a distance from the defect is from the nearest of that site and its H. r²SCAN and LAK are meta-GGAs, and HSE06 is a screened hybrid. A shift is a core electron's binding energy, as XPS sees it, less its element's mean in the perfect cell. An initial-state shift has no hole, and is that of the depth of r²SCAN's 1s level, for the metals too. A shift with the hole comes from the cost in total energy of taking an electron from one atom's O 1s, In 3d, Ga 2p or Zn 2p shell and out of the cell, while the valence electrons relax, without spin, and the atoms and the other core electrons are held. That cost less the 1s level's depth is set against its mean over eight O, or two atoms of that metal, drawn at random from the perfect cell, and the difference is added to the initial-state shift. A defect's cell is aligned with the perfect one on the levels of the half of the atoms that lie furthest from the defect. The atoms described are any hydroxyl's O, the nearest metal to any H on metal and, where electrons are trapped, the nearby metal or pair of metals whose spheres gain most s electrons in r²SCAN. Beside an H, those must also match the metals that hold the electrons in our DFT code. If that leaves no O or no metal, the most changed one is added, which is that within 4 Å whose 1s level the defect moves most, up or down. In, Ga and Zn count as bonded to O within 2.65, 2.35 and 2.5 Å, and to H within 2.45, 2.2 and 2.25, and H to O within 1.3.", "film's_making": "The film is modelled by 7 cubic, periodic and stoichiometric cells of 168 atoms, with no surface and no hydrogen of their own. A learned potential cooled each from a melt, at 10 K/ps from 1,900 to 700 K, at no pressure. 1 more of this film's cells was dropped for beginning to crystallise. r²SCAN relaxed the cells to zero pressure, though a cube keeps a shear stress of about 1 GPa, and aged them: it put a vacancy (neutral, and +2) or a proton at each O, or a hydride beside each metal atom, relaxed, undid that and relaxed again, and kept any form that was over 0.04 eV lower with no O–O or metal–metal bond. A wider search can still find lower ones. A sputtered or ALD film isn't made so, and its structure may differ.", "known_errors": "An initial-state shift can have the wrong sign beside a defect: in our first 450 or so defects, r²SCAN's hole added 0.4 to 1.0 eV at a hydroxyl, and took 0.3 to 1.0 eV from a metal with trapped electrons, 0.2 ± 0.1 from a hydride's metal and 0.1 ± 0.2 from an O beside a vacancy. Beside a charged defect that was alone, with no free carriers, the shifts would be roughly 0.2 eV higher for each positive charge and lower for each negative one, which can be 100% of them, and that isn't added. The few drawn atoms leave the zero of the shifts with a hole unsure by about 0.04 eV, or 8% of a shift of 0.5 eV. In five defects' cells, a cutoff of 600 eV or four k-points moved r²SCAN's shifts by at most 0.01 eV, or 2% of their mean size. Between gases, such shifts were within about 5% of those of PySCF with all electrons, though each metal had only two or three gases. No larger cell was tried, and no second code has repeated a film.", "lab_check": "Against hydroxyls' measured O 1s shifts in eight crystalline hydroxides and oxyhydroxides, r²SCAN's were 14% (0.16 eV) off on average, mostly too small, which passes our bar of 25%. LAK's and HSE06's were 12% off. In amorphous InGaZnO₄, ZnGa₂O₄ and ZnAl₂O₄, seven separations of O 1s from a metal's line, less the same in that metal's own oxide, were 92% (0.23 eV) off in r²SCAN, which misses that bar, though the sources themselves scatter by 0.1 to 0.3 eV. The shifts of metal–metal bonds in GaSe and InSe had the right sign and were 33% too small, but are too few for a test. No shift at a vacancy or a hydride was checked.", "series": "XPS shifts: oxygen vacancies in amorphous In–Ga–Zn oxide (In:Ga:Zn = 3:1:2)", "cell": {"name": "cell 2, site 145", "atoms_with_no_defect": "In36 Ga12 Zn24 O96", "side_Å": 12.87, "film's_density_g/cm³": 6.19}, "charge": "+2", "metals_about_the_vacant_site_in_the_perfect_film": "In2Ga", "atoms_within_4_Å_of_the_defect_or_described_below,_by_their_numbers_in_this_cell,_xyz_in_Å": "the vacant site: 0.00 0.00 0.00; O 133: 0.20 1.51 0.94; Ga 46: -0.40 2.27 -0.68; In 2: 1.30 0.23 2.19; O 141: 2.90 -0.15 0.65; O 81: 1.21 -2.37 -1.67; O 149: 1.46 2.43 -1.36; Ga 45: -1.34 1.94 2.09; O 73: -2.10 2.35 0.42; O 101: -1.41 1.90 -2.21; O 146: -2.16 -1.59 -1.89; In 9: -0.80 -2.96 -1.23; O 99: -0.55 0.63 3.28; Zn 68: 1.39 -0.72 -3.06; Zn 57: 3.09 1.38 -0.78; In 13: 3.00 -1.63 -0.86; O 127: 1.37 -1.76 2.81; O 134: 2.95 0.00 -2.21; O 158: -0.83 -3.66 0.69; O 93: -0.34 -0.58 -3.84; Ga 43: -0.59 1.22 -3.69", "atoms": [{"line": "O 1s of atom 127", "is": "the most changed O within 4 Å", "neighbours_(and_how_many_O_each_metal_has)": "In at 2.09 Å (5 O), In at 2.16 Å (6 O), In at 2.19 Å (6 O)", "from_the_defect_Å": 3.59, "in_the_perfect_film": "In at 2.13 Å (6 O), In at 2.15 Å (6 O), In at 2.18 Å (5 O)", "moved_from_there_Å": 0.27, "initial-state_shift_in_r²SCAN_eV": 0.01, "of_which_the_change_from_the_perfect_film_eV": 0.47, "shift_with_the_hole_eV": {"r²SCAN": -0.16, "LAK": -0.11, "HSE06": -0.12}}, {"line": "In 3d of atom 9", "is": "the most changed metal within 4 Å", "neighbours": "O at 2.04, 2.05, 2.14 and 2.18 Å; nearest metal Ga at 3.06 Å", "from_the_defect_Å": 3.31, "in_the_perfect_film": "O at 2.04, 2.13, 2.17, 2.19 and 2.33 Å; nearest metal Zn at 3.21 Å", "moved_from_there_Å": 1.36, "initial-state_shift_in_r²SCAN_eV": 0.56, "of_which_the_change_from_the_perfect_film_eV": 0.41, "shift_with_the_hole_eV": {"r²SCAN": 0.53, "LAK": 0.52, "HSE06": 0.58}}], "other_atoms_within_4_Å": {"columns": "the atom (and its neighbours), its distance from the defect in Å, its initial-state shift in r²SCAN, and the change in that from the perfect film, in eV", "rows": ["O 133 (InGa2, was InGa3) 1.79 -0.02 0.32", "Ga 46 (5 O) 2.40 0.07 0.22", "In 2 (5 O, was 6 O) 2.56 0.30 0.20", "O 141 (In3Zn) 2.97 0.63 0.34", "O 81 (In3Zn) 3.14 0.47 0.38", "O 149 (InGa2Zn) 3.14 0.04 0.31", "Ga 45 (5 O) 3.15 0.38 0.07", "O 73 (Ga2Zn2) 3.18 0.26 -0.16", "O 101 (Ga2Zn) 3.24 0.43 0.33", "O 146 (In2Zn, was In2Zn2) 3.29 -0.15 -0.14", "O 99 (In2GaZn) 3.39 0.58 0.08", "Zn 68 (4 O, was 5 O) 3.44 0.33 0.30", "Zn 57 (5 O) 3.47 0.06 0.17", "In 13 (4 O, was 5 O) 3.52 0.51 0.32", "O 134 (InZn3) 3.69 0.33 0.35", "O 158 (In2Ga) 3.81 0.16 0.08", "O 93 (In2GaZn) 3.90 -0.14 0.15", "Ga 43 (4 O) 3.93 -0.15 0.03"]}, "initial-state_shifts_in_r²SCAN_of_the_cell's_95_O": {"mean_change_from_the_perfect_film_of_the_12_within_4_Å_eV": 0.21, "greatest_eV": {"here": 0.8, "at_the_same_sites_in_the_perfect_film": 1.02}, "number_over_+0.8_eV": {"here": 0, "at_the_same_sites_in_the_perfect_film": 1}}, "rough_addition_to_the_shifts_beside_the_defect_if_it_were_alone,_with_no_background_or_free_carriers,_as_a_point_charge_in_the_film's_calculated_static_permittivity_eV": 0.37, "mean_seconds_for_one_hole_on_16_vCPUs,_with_the_last_two_starting_from_r²SCAN's_orbitals": {"the start in PBEsol": 271, "r²SCAN": 462, "LAK": 580, "HSE06": 3138}, "run_times": ["r²SCAN ground state, with core levels and field gradients, in VASP, 2 runs (167 to 168 atoms): 549 to 572 s each on 16 vCPUs (AMD EPYC).", "single points with a core hole in r²SCAN, then LAK, then HSE06, in VASP, 2 runs (167 atoms): 4,173 to 4,734 s each on 16 vCPUs (AMD EPYC).", "LAK ground state, with core levels and field gradients, in VASP (167 atoms): 816 s on 16 vCPUs (Intel Xeon).", "HSE06 ground state, with core levels and field gradients, in VASP (167 atoms): 2,794 s on 16 vCPUs (AMD EPYC)."]}